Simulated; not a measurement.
{"formula": "C6H10N3O6PZn", "space_group": "P-1", "property": "effective masses", "method": {"name": "r²SCAN+rVV10 without spin–orbit coupling or phonons, as the bare bands' conductivity masses, averaged over each edge's carriers at 300 K", "program": "The DFT code and BoltzTraP2 26.3.1"}, "notes": ["A carrier's mass is the harmonic mean over directions.", "The distance to the next band is the least at one k-point, among the states within 0.1 eV of the edge.", "A density-of-states mass gives the effective density of states at 300 K, and can lie under the conductivity mass where a band isn't parabolic.", "Values are capped at 50 mₑ. A heavier mass is only rough, and the interpolation's noise can make it far too light.", "Coordinates of k are in the reciprocal axes of the conventional cell.", "The remaining notes are on the crystal's structure and ground state.", "The gap in r²SCAN+rVV10 is typically 20 to 30% too narrow, by our tests."], "caution": "Some of these results are doubtful; see the notes after them.", "structure": {"cell": {"a": 5.157, "b": 9.451, "c": 10.668, "alpha": 86.48, "beta": 84.1, "gamma": 76.11}, "sites": [["Zn", "2i", 0.2008, 0.1877, 0.4551], ["C", "2i", 0.0746, 0.529, 0.6587], ["C", "2i", 0.1852, 0.5198, 0.1765], ["C", "2i", 0.3078, 0.3902, 0.2328], ["C", "2i", 0.4253, 0.8554, 0.8476], ["C", "2i", 0.4228, 0.7069, 0.7975], ["C", "2i", 0.49, 0.1615, 0.0181], ["P", "2i", 0.2845, 0.8625, 0.3942], ["O", "2i", 0.0672, 0.7766, 0.4042], ["O", "2i", 0.1609, 0.024, 0.3609], ["O", "2i", 0.25, 0.1683, 1.002], ["O", "2i", 0.3263, 0.8284, 0.0676], ["O", "2i", 0.4313, 0.8432, 0.5127], ["O", "2i", 0.499, 0.8021, 0.2814], ["N", "2i", 0.0554, 0.4328, 0.7542], ["N", "2i", 0.1409, 0.3609, 0.3361], ["N", "2i", 0.1484, 0.9491, 0.8473], ["H", "2i", 0.0119, 0.9027, 0.9042], ["H", "2i", 0.0801, 0.9625, 0.7579], ["H", "2i", 0.1413, 0.0498, 0.8813], ["H", "2i", 0.1884, 0.334, 0.7608], ["H", "2i", 0.2426, 0.5173, 0.5878], ["H", "2i", 0.2493, 0.5841, 0.0979], ["H", "2i", 0.3029, 0.6517, 0.8656], ["H", "2i", 0.3209, 0.7296, 0.711], ["H", "2i", 0.4231, 0.8127, 0.1944], ["H", "2i", 0.4421, 0.0911, 0.214]], "relaxed_in": "r²SCAN+rVV10", "starting_structure": "a measured one from the Crystallography Open Database"}, "values": {"electron_mass_mₑ": 8.6, "electron_masses_by_direction_mₑ": {"at 13° from [101]": 4.8, "at 6° from [1−10]": 9.8, "at 31° from [11−1]": 27}, "electron_density_of_states_mass_mₑ": 7.3, "effective_density_of_conduction_states_at_300_K_per_cm3": 4.9e+20, "conduction_bottom_at": "zone-boundary point k = (0, 0.5, 0)", "distance_to_the_next_conduction_band_eV": 0.0, "hole_mass_mₑ": 22, "hole_masses_by_direction_mₑ": {"at 2° from [10−1]": 9.3, "at 22° from a": 41, "at 5° from the normal to the ac plane": "over 50"}, "hole_density_of_states_mass_mₑ": 14, "effective_density_of_valence_states_at_300_K_per_cm3": 1.3e+21, "valence_top_at": "zone-boundary point k = (0, 0, 0.5)", "distance_to_the_next_valence_band_eV": 0.03}, "ground_state": {"method": "r²SCAN+rVV10", "program": "dft", "energy_above_hull_meV_per_atom": 120, "magnetic_order": "none"}, "notes_on_the_results": {"notes": ["Holes, whose edge lies at the zone-boundary point k = (0, 0, 0.5): 9.33 mₑ at 2° from [10−1], 40.8 at 22° from a and 140 at 5° from the normal to the ac plane, with a harmonic mean of 21.6. Their density-of-states mass, with all bands and valleys, is 14.0 mₑ. At the edge's own wavevector, the next band lies 0.13 eV lower. Among the states within 0.1 eV of the edge, that vertical distance falls to about 0.03 eV."], "on_the_method": {"known_error": "We have no test on bands as narrow as its electrons' and holes', whose masses depend strongly on the functional, and whose real carriers often hop as small polarons."}}, "run_times": {"this_property": ["r²SCAN+rVV10 single point with band energies, 5 runs (54 atoms, 24 k-points): from 21 s (bands at 58 k-points) to 56 s (bands at 320 k-points) on 16 vCPUs (AMD EPYC), summing to 3.0 min.", "BoltzTraP2, band interpolation and Boltzmann transport (54 atoms, 9 bands, 410 irreducible k-points): 4 s on 4 vCPUs (AMD EPYC).", "Together these used 48 vCPU-minutes."]}}